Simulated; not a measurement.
{"formula": "C6H24Cl6N3Sb", "space_group": "P-1", "property": "Bader charges", "method": {"name": "r²SCAN+rVV10, with Bader's analysis of the density", "program": "our DFT code", "known_error": "In our tests on over 100 crystals, our DFT code's and VASP's mean charges of an element differed by 0.01 e in the median, and by about 0.3 e at most, in perchlorates, where our DFT code's match a calculation with all the electrons."}, "notes": ["Sites are numbered by element in the order of the structure's list, and are given only where an element's atoms differ by 0.05 e or more.", "A Bader charge is not an oxidation state: in a salt it's usually smaller, and in an alloy it also counts how the atoms share the space.", "Our own script averages the atoms' charges, and gives any maximum of the density on a bond between two like atoms of a non-metal or metalloid to those atoms.", "The values leave out spin–orbit coupling.", "The remaining notes are on the crystal's structure and ground state.", "In a crystal of molecules, the gap in r²SCAN+rVV10 was typically 35 to 45% narrower than by G₀W₀ in our tests."], "values": {"mean_charges_e": {"N": -1.13, "H": 0.21, "Sb": 1.67, "C": 0.14, "Cl": -0.68}, "charges_of_unlike_sites_e": {"H1": 0.47, "H2": 0.02, "H3": 0.48, "H4": 0.04, "H5": 0.04, "H6": 0.48, "H7": 0.06, "H8": 0.07, "H9": 0.06, "H10": 0.48, "H11": 0.0, "H12": 0.02, "H13": 0.49, "H14": 0.05, "H15": 0.04, "H16": 0.06, "H17": 0.47, "H18": 0.48, "H19": 0.03, "H20": 0.06, "H21": 0.48, "H22": 0.04, "H23": 0.06, "H24": 0.49, "C1": -0.02, "C2": 0.3, "C3": 0.31, "C4": -0.02, "C5": -0.02, "C6": 0.3, "Cl1": -0.65, "Cl2": -0.74, "Cl3": -0.6, "Cl4": -0.75, "Cl5": -0.72, "Cl6": -0.61}, "mean_basin_volumes_Å3": {"N": 12.5, "H": 5.3, "Sb": 20.6, "C": 9.3, "Cl": 32.6}}, "structure": {"cell": {"a": 9.456, "b": 9.834, "c": 10.833, "alpha": 66.04, "beta": 77.92, "gamma": 77.37}, "sites": [["N", "2i", 0.0494, 0.4227, 0.3526], ["N", "2i", 0.3184, 0.0375, 0.6982], ["N", "2i", 0.4469, 0.5807, 0.6485], ["H", "2i", -0.0034, 0.6618, 0.6502], ["H", "2i", 0.0435, 0.4798, 0.8954], ["H", "2i", 0.0376, 0.509, 0.6157], ["H", "2i", 0.0713, 0.6596, 0.0176], ["H", "2i", 0.0623, 0.3241, 0.847], ["H", "2i", 0.1197, 0.3768, 0.425], ["H", "2i", 0.1828, 0.5842, 0.232], ["H", "2i", 0.1718, 0.0414, 0.8702], ["H", "2i", 0.2046, 0.4269, 0.1841], ["H", "2i", 0.2549, 0.9774, 0.679], ["H", "2i", 0.3082, 0.7756, 0.9212], ["H", "2i", 0.276, 0.5453, 0.8929], ["H", "2i", 0.2945, 0.1495, 0.637], ["H", "2i", 0.326, 0.8501, 0.0405], ["H", "2i", 0.3136, 0.3711, 0.8721], ["H", "2i", 0.3395, 0.1035, 0.8528], ["H", "2i", 0.3713, 0.6755, 0.6419], ["H", "2i", 0.3957, 0.5135, 0.6239], ["H", "2i", 0.3948, 0.3928, 0.9937], ["H", "2i", 0.4256, 0.5928, 0.2159], ["H", "2i", 0.4262, 1.0007, 0.6699], ["H", "2i", 0.4721, 0.8434, 0.9093], ["H", "2i", 0.4598, 0.4183, 0.1946], ["H", "2i", 0.4632, 0.39, 0.4243], ["Sb", "2i", 0.1725, 0.9854, 0.3533], ["C", "2i", 0.0161, 0.5958, 0.1173], ["C", "2i", 0.1254, 0.509, 0.2162], ["C", "2i", 0.2899, 0.0179, 0.8447], ["C", "2i", 0.3533, 0.8617, 0.9341], ["C", "2i", 0.361, 0.4504, 0.8924], ["C", "2i", 0.491, 0.5021, 0.7875], ["Cl", "2i", 0.0289, 0.8102, 0.3318], ["Cl", "2i", 0.1431, 0.8029, 0.6681], ["Cl", "2i", 0.2007, 0.1277, 0.1107], ["Cl", "2i", 0.2612, 0.4036, 0.5648], ["Cl", "2i", 0.3613, 0.1535, 0.3692], ["Cl", "2i", 0.3913, 0.8066, 0.3364]], "relaxed_in": "r²SCAN+rVV10", "starting_structure": "a calculated one from the Materials Project"}, "ground_state": {"method": "r²SCAN+rVV10", "program": "our DFT code", "energy_above_hull_meV_per_atom": 38, "magnetic_order": "none"}, "run_times": {"this_property": ["Our DFT code, r²SCAN+rVV10 single point with Bader charges (80 atoms, 48 k-points): 41 s on 16 vCPUs (AMD EPYC)."]}}